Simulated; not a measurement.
{"formula": "MoCo2Ni", "space_group": "I4/mmm", "property": "relaxed structure and formation energy", "method": {"name": "r²SCAN", "program": "dft", "known_error": "On magnetic metals in our tests, it missed measured formation enthalpies by 0.08 eV per atom and volumes by 2% on average. Its competing phases and elements may have used any of our builds. Put on one zero, their energies agreed within 0.13 meV per atom in nine of ten, but about one magnetic run in fifty ended in another state."}, "notes": ["A learned potential took the relaxation's first steps, and DFT finished it. No distortion of lower symmetry was looked for, except any that an order of spins or orbitals brings, so the crystal may be unstable against one.", "The hull is built from a list of measured and predicted phases of these elements, in the same method. Most of those were relaxed by a learned potential and then loosely by DFT, which in a few left the potential's cell as it was.", "In our tests the cohesive energies of 22 transition metals missed by 0.4 eV per atom on average, and a compound carries its elements' errors in proportion.", "The states at the Fermi level are averaged over about 0.1 eV.", "The formation energy is relative to bcc Mo, ferromagnetic fcc Co (lower in r²SCAN than its usual form) and ferromagnetic fcc Ni.", "Our list of phases has no other structure of this formula, so none was compared.", "r²SCAN puts the magnetic metals Cr, Fe and Co too low in energy beside many of their compounds, so one that has been made can seem unstable, most of all where that element is among its competing phases. In our tests, the formation energies of CoSb, Co₂P, Zr₂Co, HfCo₂, FeGe, FeSi and Cr₃Si lay about 0.1 to 0.2 eV per atom above measured ones, but those of Pt's alloys with Cr or Fe (CrPt₃, FePt, FePt₃ and Fe₃Pt) lay about as far below.", "r²SCAN can give a metal moments that are too large, or that the real one lacks, and can choose the wrong order."], "caution": "Some of these results are doubtful; see the notes after them.", "values": {"formation_energy_eV_per_atom": 0.099, "energy_above_hull_meV_per_atom": 119, "cohesive_energy_eV_per_atom": 4.84, "band_gap_eV": 0.0, "states_at_fermi_level_per_eV_per_atom": 0.53, "unenhanced_sommerfeld_coefficient_mJ_per_K2_per_mol_of_atoms": 1.25, "density_g_per_cm3": 9.41, "volume_Å3_per_atom": 12.02, "magnetic_order": "antiferromagnetic", "kind_of_order_is_decided_in_this_method": true, "net_moment_μB_per_formula_unit": 0.0, "dimensions_of_bonding": 3, "is_polar": false, "nearest_neighbours_Å": {"Co–Ni": 2.5, "Mo–Co": 2.5}, "neighbours": {"Mo": "8 Co at 2.50 Å and 6 Ni (2 at 2.81 and 4 at 2.93 Å)", "Co": "4 Mo at 2.50 Å, 4 Ni at 2.50 Å and 6 Co (2 at 2.81 and 4 at 2.93 Å)", "Ni": "8 Co at 2.50 Å and 6 Mo (2 at 2.81 and 4 at 2.93 Å)"}, "lowest_mixture_of_other_formulas": [{"formula": "Co3Ni", "space_group": "P6_3/mmc", "share_of_atoms": 0.667, "formation_energy_eV_per_atom": -0.021, "structure_is_from": "the Materials Project"}, {"formula": "Mo", "share_of_atoms": 0.222}, {"formula": "MoNi3", "space_group": "Pmmn", "share_of_atoms": 0.111, "formation_energy_eV_per_atom": -0.054, "structure_is_from": "the Materials Project"}], "energy_above_that_mixture_meV_per_atom": 119}, "structure": {"cell": {"a": 4.137, "c": 5.618}, "sites": [["Mo", "2a", 0, 0, 0], ["Co", "4d", 0, 0.5, 0.25], ["Ni", "2b", 0, 0, 0.5]], "relaxed_in": "r²SCAN", "before_relaxation": {"source": "a calculated one from the Alexandria database", "space_group": "I4/mmm", "cell": {"a": 3.643, "c": 7.079}, "sites": [["Mo", "2a", 0, 0, 0], ["Co", "4d", 0, 0.5, 0.25], ["Ni", "2b", 0, 0, 0.5]]}}, "notes_on_the_results": {"notes": ["The crystal's relaxation moved far from the starting structure.", "The starting and relaxed structures are both distorted forms of one more symmetric crystal, but about different axes of it. So the two cells' axes are turned against each other, and their lengths and sites can't be compared one by one. The given structure, and any values by direction, are those of one domain of that distortion. A mixture of domains, or warmth, could average the distortion out."]}, "run_times": {"relaxation_and_ground_state": ["The learned potential PET-OMat, first guess at the structure, which DFT may not use (4 atoms): 8 s on 4 vCPUs (AMD EPYC).", "r²SCAN single point, 34 runs: from 8 s (4 atoms, 200 k-points, spin-polarised) to 52 s (8 atoms, 432 k-points, spin-polarised, light settings) on 4 vCPUs (Intel Xeon), summing to 11 min.", "r²SCAN single point, 2 runs (8 atoms, 432 k-points, spin-polarised, light settings): 7 to 10 s each on 16 vCPUs.", "r²SCAN relaxation, 4 runs (4 atoms, spin-polarised): from 18 s (9×9×9 k-mesh, 6 steps) to 45 s (800 k-points, 8 steps) on 4 vCPUs (Intel Xeon), summing to 1.9 min.", "r²SCAN relaxation, 7 runs (spin-polarised): from 12 s (8 atoms, 392 k-points, 6 steps) to 28 s (8 atoms, 864 k-points, 4 steps) on 16 vCPUs, summing to 2.0 min.", "r²SCAN single point (4 atoms, 800 k-points, spin-polarised, light settings): 30 s on 4 vCPUs (Intel Xeon).", "r²SCAN single point with band energies (8 atoms, 864 k-points, bands at 333 k-points, spin-polarised): 15 s on 16 vCPUs (AMD EPYC).", "Together these used 96 vCPU-minutes."]}}